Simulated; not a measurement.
{"material": "amorphous Si₀.₈Ga₀.₂O₁.₆₃N₀.₁₈ on GaSb", "family": "amorphous insulators on silicon, germanium and other cubic channels", "design": {"channel": "GaSb", "host": "Si", "guest": "Ga", "share": 0.2, "nitrogen": 0.1}, "what": "one cell of amorphous Si₀.₈Ga₀.₂O₁.₆₃N₀.₁₈", "formula": "Ga8N8O68Si34", "method": "Quenched from the melt with the learned potential PET-MAD, which also gave the vibrations, and relaxed with its cell in r²SCAN (our DFT code). The gap with vibrations is from one snapshot, so its difference from the gap at rest is noisy. A gap is at Γ. It passes over one filled level for every 20 anions, and up to as many empty ones that are spread over fewer than ten atoms. The optical permittivity is from r²SCAN in VASP.", "check_against_measurements": {"summary": "This method failed its check, against internal photoemission from one group on 12 channels and photoemission from seven groups on silicon. Between channels, a change in the insulator's conduction edge over the channel's valence edge was 0.68 eV off (root mean square), where 0.5 was allowed and predicting no change gives 0.70. A change of insulator was 0.69 eV off for electrons, against 0.64, and 0.87 for holes, against 0.92. Without silica, both were about twice as far off as predicting no change. Against internal photoemission, the conduction edges of insulators other than silica lay 0.5 eV too low on silicon, on average, and 0.5 eV too high on germanium. Barriers for holes were 0.7 eV too high on average, and Al₂O₃'s and HfO₂'s on silicon 0.9 to 2.3 eV too high. Nine of the alloy channels weren't compared, SiGe among them. The channel's gap, which the barrier for electrons subtracts, is unchecked, as are the density, the permittivity and the bonds.", "properties": {}}, "caveats": ["By our own rule, a cell is partly crystallised if its cations' strongest Bragg peak is over half a perfect crystal's. Glassy ones have 0.15 to 0.4 of it, and some lie between.", "The hybrid's gaps of these glasses can miss those of real films by about 2 eV either way. Silica's is 9.9 eV against a measured 8.9 (Afanas'ev and Stesmans, 2000)."], "quench_ps": 13.8, "partly_crystallised": false, "density_g_cm3": 2.622, "optical_permittivity_zz": 2.36, "gap_ev": {"r2scan": 4.963, "hse06": 6.035, "dielectric_dependent_pbe0": 8.52, "dielectric_dependent_pbe0_with_vibrations": 8.37}, "cations": {"Ga": {"anions_around": 3.875, "median_bond_angstrom": 1.827}, "Si": {"anions_around": 4.0, "median_bond_angstrom": 1.629}}, "largest_force_left_ev_angstrom": 0.042, "structure_from_learned_potential": {"lattice_angstrom": [[11.998, 0.0, 0.0], [0.0, 11.998, 0.0], [0.0, 0.0, 11.998]], "sites_fractional": [["O", 0.149, 0.398, 0.3974], ["Si", 0.775, 0.0664, 0.1632], ["Si", 0.5933, 0.8751, 0.2245], ["Ga", 0.0069, 0.1958, 0.9526], ["O", 0.1223, 0.8377, 0.9302], ["O", 0.7087, 0.178, 0.1921], ["O", 0.0711, 0.197, 0.3085], ["O", 0.8038, 0.0698, 0.0293], ["O", 0.7065, 0.2996, 0.6909], ["Si", 0.9015, 0.5122, 0.3297], ["N", 0.7258, 0.8744, 0.6629], ["Si", 0.0972, 0.2295, 0.604], ["O", 0.66, 0.2734, 0.9869], ["N", 0.753, 0.52, 0.6603], ["Si", 0.8337, 0.0388, 0.9025], ["Si", 0.3872, 0.9318, 0.7872], ["O", 0.3715, 0.9393, 0.4418], ["Si", 0.0135, 0.1106, 0.2231], ["N", 0.715, 0.9468, 0.209], ["Si", 0.4321, 0.9963, 0.546], ["O", 0.8713, 0.8099, 0.3103], ["O", 0.0577, 0.4197, 0.0916], ["O", 0.9048, 0.3612, 0.7168], ["O", 0.2841, 0.9038, 0.2438], ["O", 0.0042, 0.5999, 0.3147], ["O", 0.2897, 0.4721, 0.5664], ["Si", 0.8345, 0.5726, 0.5548], ["O", 0.037, 0.5212, 0.7878], ["Si", 0.8169, 0.9307, 0.3106], ["N", 0.5192, 0.105, 0.0044], ["O", 0.5036, 0.4908, 0.6192], ["O", 0.3055, 0.8282, 0.8042], ["Si", 0.1576, 0.4905, 0.0346], ["O", 0.5192, 0.8928, 0.7834], ["O", 0.1039, 0.7922, 0.1672], ["O", 0.313, 0.1382, 0.0782], ["O", 0.8726, 0.4832, 0.4593], ["O", 0.3424, 0.305, 0.4352], ["Si", 0.5885, 0.8408, 0.6797], ["Si", 0.0238, 0.0255, 0.7493], ["O", 0.12, 0.6088, 0.992], ["O", 0.5002, 0.9638, 0.2721], ["Si", 0.3485, 0.2248, 0.5431], ["Si", 0.3902, 0.4329, 0.6534], ["Si", 0.0446, 0.3134, 0.3756], ["O", 0.766, 0.9555, 0.4372], ["Ga", 0.69, 0.6479, 0.3479], ["Ga", 0.6041, 0.1574, 0.8921], ["Si", 0.1687, 0.8368, 0.8051], ["O", 0.755, 0.1261, 0.8242], ["O", 0.357, 0.0265, 0.878], ["O", 0.759, 0.4252, 0.8697], ["O", 0.0318, 0.1297, 0.6657], ["Ga", 0.1726, 0.7438, 0.0343], ["O", 0.7264, 0.0968, 0.5953], ["O", 0.494, 0.6296, 0.0337], ["Si", 0.9563, 0.3524, 0.1442], ["Ga", 0.9994, 0.6559, 0.7271], ["O", 0.2203, 0.1848, 0.5661], ["O", 0.5604, 0.5647, 0.372], ["O", 0.5656, 0.1459, 0.7463], ["O", 0.0929, 0.8658, 0.3575], ["Ga", 0.6183, 0.586, 0.6133], ["Si", 0.4511, 0.5719, 0.3015], ["O", 0.7973, 0.9146, 0.8718], ["Si", 0.4365, 0.7309, 0.106], ["Si", 0.3855, 0.1275, 0.9628], ["N", 0.9492, 0.3786, 0.2846], ["O", 0.0271, 0.3259, 0.8933], ["O", 0.5538, 0.7178, 0.6528], ["O", 0.4745, 0.2462, 0.2006], ["O", 0.2277, 0.4093, 0.9517], ["O", 0.9439, 0.6399, 0.5859], ["Si", 0.2752, 0.4234, 0.4414], ["O", 0.4388, 0.127, 0.5202], ["Si", 0.6901, 0.1688, 0.702], ["Si", 0.7097, 0.9684, 0.5565], ["N", 0.8896, 0.0481, 0.2512], ["O", 0.7287, 0.647, 0.4989], ["O", 0.2476, 0.5172, 0.1337], ["O", 0.4569, 0.4762, 0.1836], ["O", 0.0175, 0.268, 0.5004], ["Si", 0.3187, 0.4398, 0.2134], ["O", 0.5634, 0.9394, 0.5642], ["Si", 0.0245, 0.3911, 0.7729], ["Ga", 0.5833, 0.1968, 0.1139], ["O", 0.99, 0.2102, 0.1131], ["Si", 0.3461, 0.3781, 0.8971], ["N", 0.334, 0.5021, 0.3403], ["Si", 0.7322, 0.3885, 0.9958], ["O", 0.1052, 0.0191, 0.1876], ["O", 0.1199, 0.7442, 0.7246], ["O", 0.6262, 0.7798, 0.3124], ["O", 0.4224, 0.6843, 0.2352], ["Si", 0.1495, 0.8995, 0.2404], ["O", 0.3322, 0.107, 0.2952], ["O", 0.3607, 0.2433, 0.8916], ["Si", 0.8372, 0.8547, 0.7542], ["O", 0.5332, 0.8259, 0.1128], ["O", 0.2775, 0.3128, 0.2063], ["O", 0.1416, 0.9643, 0.7582], ["O", 0.8433, 0.3717, 0.0722], ["Si", 0.3504, 0.1971, 0.1966], ["O", 0.6472, 0.4738, 0.0588], ["O", 0.1157, 0.3315, 0.6907], ["Ga", 0.0092, 0.7477, 0.3045], ["O", 0.9292, 0.9409, 0.702], ["O", 0.3683, 0.976, 0.66], ["Si", 0.7797, 0.406, 0.7353], ["O", 0.8773, 0.7334, 0.7828], ["O", 0.7905, 0.5626, 0.2718], ["O", 0.3972, 0.2977, 0.6439], ["Si", 0.3728, 0.9783, 0.3116], ["O", 0.3217, 0.7651, 0.0531], ["O", 0.3571, 0.4486, 0.7835], ["Si", 0.5158, 0.5011, 0.0562], ["O", 0.4492, 0.4171, 0.9776], ["N", 0.9702, 0.0695, 0.8782]]}, "structure_after_r2scan": {"lattice_angstrom": [[11.919, 0.143, -0.046], [0.143, 11.994, 0.144], [-0.046, 0.144, 12.023]], "sites_fractional": [["O", 0.1498, 0.3955, 0.3906], ["Si", 0.7747, 0.0649, 0.1646], ["Si", 0.5919, 0.8754, 0.2233], ["Ga", 0.0097, 0.1901, 0.9593], ["O", 0.1193, 0.8419, 0.9275], ["O", 0.7071, 0.1773, 0.1901], ["O", 0.0683, 0.192, 0.316], ["O", 0.8072, 0.069, 0.0317], ["O", 0.7112, 0.2978, 0.6896], ["Si", 0.9039, 0.5138, 0.3291], ["N", 0.7287, 0.874, 0.6702], ["Si", 0.1013, 0.2307, 0.608], ["O", 0.6578, 0.2729, 0.984], ["N", 0.7554, 0.5185, 0.6595], ["Si", 0.838, 0.0361, 0.9066], ["Si", 0.3877, 0.933, 0.7896], ["O", 0.3741, 0.9412, 0.4428], ["Si", 0.0116, 0.1092, 0.2296], ["N", 0.7145, 0.9456, 0.2107], ["Si", 0.4328, 0.9958, 0.5474], ["O", 0.8719, 0.8075, 0.3191], ["O", 0.0527, 0.4208, 0.0877], ["O", 0.9102, 0.3579, 0.7172], ["O", 0.2855, 0.9009, 0.2482], ["O", 0.0079, 0.5982, 0.3132], ["O", 0.2879, 0.4725, 0.5581], ["Si", 0.8356, 0.5738, 0.5549], ["O", 0.0391, 0.5171, 0.7901], ["Si", 0.8156, 0.9288, 0.3155], ["N", 0.5183, 0.1065, 0.002], ["O", 0.5004, 0.4983, 0.6171], ["O", 0.3094, 0.8285, 0.8101], ["Si", 0.1499, 0.4953, 0.0308], ["O", 0.5219, 0.8942, 0.7887], ["O", 0.1031, 0.794, 0.1699], ["O", 0.3097, 0.1387, 0.0748], ["O", 0.877, 0.4868, 0.4597], ["O", 0.3444, 0.3032, 0.4336], ["Si", 0.5913, 0.8408, 0.6868], ["Si", 0.0256, 0.0268, 0.7521], ["O", 0.1083, 0.6161, 0.9929], ["O", 0.4985, 0.9664, 0.2686], ["Si", 0.3525, 0.226, 0.5451], ["Si", 0.3889, 0.4362, 0.6483], ["Si", 0.0453, 0.3117, 0.3763], ["O", 0.7634, 0.9532, 0.4409], ["Ga", 0.6878, 0.6455, 0.3469], ["Ga", 0.6041, 0.1581, 0.8905], ["Si", 0.1713, 0.8355, 0.8053], ["O", 0.7568, 0.1232, 0.8253], ["O", 0.3558, 0.0311, 0.8747], ["O", 0.7608, 0.421, 0.8669], ["O", 0.0329, 0.1335, 0.6699], ["Ga", 0.1669, 0.7469, 0.0357], ["O", 0.727, 0.0953, 0.5963], ["O", 0.4905, 0.6339, 0.0293], ["Si", 0.9543, 0.3531, 0.1446], ["Ga", 0.0049, 0.6543, 0.7277], ["O", 0.2254, 0.1849, 0.5709], ["O", 0.5628, 0.5562, 0.364], ["O", 0.5666, 0.1478, 0.7448], ["O", 0.095, 0.8619, 0.3609], ["Ga", 0.6189, 0.5874, 0.6146], ["Si", 0.4517, 0.5659, 0.2944], ["O", 0.8026, 0.9123, 0.879], ["Si", 0.4346, 0.7342, 0.1037], ["Si", 0.3834, 0.1298, 0.9601], ["N", 0.9489, 0.379, 0.2843], ["O", 0.0309, 0.3184, 0.895], ["O", 0.5569, 0.7189, 0.6609], ["O", 0.4702, 0.244, 0.1968], ["O", 0.221, 0.4181, 0.9457], ["O", 0.943, 0.6419, 0.588], ["Si", 0.2751, 0.4221, 0.4354], ["O", 0.4431, 0.1264, 0.5231], ["Si", 0.692, 0.1677, 0.7019], ["Si", 0.7109, 0.9672, 0.561], ["N", 0.8884, 0.0455, 0.2553], ["O", 0.7254, 0.6469, 0.4978], ["O", 0.243, 0.5192, 0.1278], ["O", 0.4549, 0.4747, 0.1761], ["O", 0.0213, 0.2725, 0.5037], ["Si", 0.3158, 0.4392, 0.2074], ["O", 0.565, 0.9381, 0.5685], ["Si", 0.0289, 0.3873, 0.7753], ["Ga", 0.5804, 0.1958, 0.1111], ["O", 0.9892, 0.2099, 0.1187], ["Si", 0.3395, 0.3833, 0.892], ["N", 0.3337, 0.4991, 0.333], ["Si", 0.7297, 0.3864, 0.9922], ["O", 0.1051, 0.0192, 0.1917], ["O", 0.127, 0.74, 0.7282], ["O", 0.6227, 0.7791, 0.3134], ["O", 0.4229, 0.682, 0.231], ["Si", 0.1502, 0.8974, 0.244], ["O", 0.3265, 0.1072, 0.2928], ["O", 0.355, 0.2482, 0.8903], ["Si", 0.8421, 0.8554, 0.7612], ["O", 0.5311, 0.8278, 0.112], ["O", 0.2723, 0.3137, 0.2004], ["O", 0.144, 0.9624, 0.7529], ["O", 0.8396, 0.3698, 0.0724], ["Si", 0.346, 0.1966, 0.1922], ["O", 0.6432, 0.4742, 0.0501], ["O", 0.1225, 0.33, 0.6943], ["Ga", 0.0116, 0.7462, 0.3079], ["O", 0.9287, 0.9457, 0.7069], ["O", 0.3683, 0.9735, 0.6601], ["Si", 0.7834, 0.4024, 0.734], ["O", 0.8864, 0.7337, 0.7886], ["O", 0.7918, 0.5657, 0.2699], ["O", 0.4032, 0.3009, 0.641], ["Si", 0.3719, 0.979, 0.3117], ["O", 0.3167, 0.7705, 0.0534], ["O", 0.35, 0.4509, 0.776], ["Si", 0.511, 0.5037, 0.0487], ["O", 0.4431, 0.4232, 0.9708], ["N", 0.9745, 0.0672, 0.8825]]}, "run_times": ["r²SCAN and HSE06 on the channel's crystal in our DFT code (8 atoms): 64 s on 16 vCPUs (AMD EPYC).", "melt, quench and vibrations of the glass with PET-MAD, 6 runs (118 atoms): 3,017 to 3,439 s each on 4 vCPUs (AMD EPYC).", "r²SCAN relaxation of the glass in our DFT code, 6 runs (118 atoms): 112 to 218 s each on 16 vCPUs (AMD EPYC).", "levels of the glass in our DFT code, once with HSE06 and twice with dielectric-dependent PBE0, 6 runs (118 atoms): 243 to 452 s each on 16 vCPUs (AMD EPYC, Intel Xeon).", "melt and quench of the insulator on the channel with PET-MAD, 10 runs (282 atoms): 706 to 1,821 s each on 16 vCPUs (AMD EPYC, Intel Xeon).", "r²SCAN relaxation of the stack in our DFT code, 10 runs (282 atoms): 394 to 677 s each on 16 vCPUs (AMD EPYC, Intel Xeon)."]}